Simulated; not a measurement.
{"formula": "Ti8CN7", "space_group": "Fm-3m", "property": "core-level shift in X-ray photoemission", "of": {"line": "C 1s", "reference": "graphite, in space group 194"}, "method": {"name": "r²SCAN without spin–orbit coupling, with a core electron lifted to the Fermi level on one atom in a supercell of 64 atoms, and the valence electrons relaxed (ΔSCF). Our own script subtracts the reference crystal's result", "program": "VASP 6.6.1", "known_error": "In our tests on 43 lines of metals it missed the measured shifts by 0.3 eV on average, and Pd's and Pt's in intermetallics were about 0.6 too high."}, "notes": ["A positive shift is a higher binding energy than the reference's. The initial-state part is from the level's depth in the ground state, and the screening part is positive where the hole is screened less well than in the reference. Satellites, vibrations and surfaces are left out.", "The level's depth is from the crystal's own cell, and the screening part from two runs of the supercell with the same settings, with the hole and without. There the hole's atom is a species of its own, and the others may have softer PAW files.", "The reference was calculated at its measured structure."], "values": {"binding_energy_from_the_fermi_level_eV": 282.06, "binding_energy_shift_eV": -2.34, "initial_state_part_eV": -1.09, "screening_part_eV": -1.25, "counted_from": "the Fermi level", "reference_counted_from": "the Fermi level"}, "structure": {"cell": {"a": 8.488}, "sites": [["Ti", "8c", 0.25, 0.25, 0.25], ["Ti", "24e", 0.2475, 0, 0], ["C", "4a", 0, 0, 0], ["N", "4b", 0.5, 0.5, 0.5], ["N", "24d", 0, 0.25, 0.25]], "relaxed_in": "r²SCAN", "starting_structure": "an ordered model of a disordered alloy, made by putting other elements into a structure from the Materials Project or the Crystallography Open Database and relaxing it with the learned potential PET-OMat"}, "ground_state": {"method": "r²SCAN", "program": "our DFT code", "energy_above_hull_meV_per_atom": 1, "magnetic_order": "none"}, "run_times": {"this_property": ["VASP, r²SCAN ground state with its core levels, 2 runs: 23 s (4 atoms, 7,290 k-points) and 3.1 min (16 atoms, 8×8×8 k-mesh) on 16 vCPUs (AMD EPYC).", "VASP, r²SCAN ΔSCF core-level binding energy from a ground state and a core-hole run, 2 runs: 6.3 min (96 atoms, 48 k-points) and 8.6 min (64 atoms, 54 k-points) on 16 vCPUs (AMD EPYC).", "Together these used 4.9 vCPU-hours.", "Its runs, timed or not, include those on its reference."]}}